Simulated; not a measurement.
{"formula": "CH5NTeZn", "space_group": "Pbca", "property": "one free layer's structure and bands, and the energy to peel it off the crystal", "method": {"name": "r²SCAN+rVV10, with HSE06 for the gap that is marked so", "program": "dft", "known_error": "In our tests its exfoliation energies lay within the wide scatter of measurements for three crystals and 35% under the one measurement for a fourth, the gaps of 11 monolayers were on average a fifth narrower than tunnelling spectra give on a substrate (which itself narrows them), and the ionisation energies of three dichalcogenides were within 0.15 eV of the usual values on a substrate, so that with the narrow gaps their affinities came out 0.4 to 0.6 eV too large, while wide-gap BN's ionisation energy was 1.5 eV too small. Those tests were all without HSE06."}, "notes": ["The layer's other figures leave out spin–orbit coupling.", "The shortest contact between the crystal's layers is H–H.", "The layer was relaxed with about 14 Å of vacuum between its images, keeping its symmetry, and wasn't tested for distortions or unstable vibrations. Its cell is converged to about 0.3% by its stress, with any steps made between relaxations in fixed cells.", "The space group and the ground state are the bulk crystal's, as are the sizes of the errors in the later notes, though their warnings about the method hold for the layer too.", "The remaining notes are on the crystal's structure and ground state.", "The gap in r²SCAN+rVV10 is typically 20 to 30% too narrow, by our tests.", "With spin–orbit coupling a gap in r²SCAN+rVV10 is usually too narrow, so it needn't be nearer the real one than the gap without."], "caution": "Some of these results are doubtful; see the notes after them.", "values": {"exfoliation_energy_meV_per_Å2": 12.1, "exfoliation_energy_meV_per_atom": 17, "layer_band_gap_eV": 3.2, "layer_gap_is_direct": true, "layer_valence_top_at": "Γ", "layer_conduction_bottom_at": "Γ", "layer_band_gap_hse06_eV": 3.6, "layer_band_gap_with_spin_orbit_eV": 2.98, "layer_ionisation_energy_eV": 4.12, "layer_electron_affinity_eV": 0.92, "layer_magnetic_order": "none", "layer_thickness_between_outermost_nuclei_Å": 9.02, "layer_strain_when_freed_percent": {"least": -1.1, "greatest": -0.1}, "layer_spacing_in_the_crystal_Å": 8.79, "shortest_contact_between_layers_Å": 2.27}, "structure": {"free_layer": {"layer_group_in_its_standard_setting": "pb2_1a", "cell": {"a": 6.914, "b": 7.108, "gamma": 90.0}, "columns": ["element", "x", "y", "height_Å"], "atoms": [["N", 0.4894, 0.4395, -2.397], ["N", 0.9894, 0.0605, -2.397], ["N", 0.4894, 0.9395, 2.397], ["N", 0.9894, 0.5605, 2.397], ["H", 0.009, 0.1024, -4.51], ["H", 0.509, 0.3976, -4.51], ["H", 0.4614, 0.6317, -3.971], ["H", 0.9614, 0.8683, -3.971], ["H", 0.2768, 0.4606, -3.882], ["H", 0.7768, 0.0394, -3.882], ["H", 0.1346, 0.0379, -2.279], ["H", 0.6346, 0.4621, -2.279], ["H", 0.4684, 0.2997, -2.201], ["H", 0.9685, 0.2003, -2.201], ["H", 0.4684, 0.7997, 2.201], ["H", 0.9685, 0.7003, 2.201], ["H", 0.1346, 0.538, 2.279], ["H", 0.6346, 0.962, 2.279], ["H", 0.2768, 0.9606, 3.882], ["H", 0.7768, 0.5394, 3.882], ["H", 0.4614, 0.1317, 3.971], ["H", 0.9614, 0.3683, 3.971], ["H", 0.009, 0.6024, 4.51], ["H", 0.509, 0.8976, 4.51], ["Zn", 0.3581, 0.5937, -0.88], ["Zn", 0.8581, 0.9063, -0.88], ["Zn", 0.3581, 0.0937, 0.88], ["Zn", 0.8581, 0.4063, 0.88], ["C", 0.4319, 0.4835, -3.776], ["C", 0.9319, 0.0164, -3.776], ["C", 0.4319, 0.9836, 3.776], ["C", 0.9319, 0.5164, 3.776], ["Te", 0.4845, 0.9378, -1.335], ["Te", 0.9845, 0.5622, -1.335], ["Te", 0.4845, 0.4378, 1.335], ["Te", 0.9845, 0.0622, 1.335]], "relaxed_in": "r²SCAN+rVV10"}, "bulk_crystal": {"cell": {"a": 6.923, "b": 17.571, "c": 7.19}, "sites": [["N", "8c", 0.1223, 0.1164, 0.0742], ["H", "8c", -0.0188, 0.1148, 0.0323], ["H", "8c", 0.1433, 0.5428, 0.1186], ["H", "8c", 0.1284, -0.0005, 0.1594], ["H", "8c", 0.1199, 0.1365, 0.2079], ["H", "8c", 0.2084, 0.0184, 0.9294], ["Zn", "8c", 0.2478, 0.7006, 0.9123], ["C", "8c", 0.2071, 0.0398, 0.0715], ["Te", "8c", 0.1257, 0.174, 0.5717]], "relaxed_in": "r²SCAN+rVV10", "starting_structure": "a measured one from the Crystallography Open Database"}}, "ground_state": {"method": "r²SCAN+rVV10", "program": "dft", "energy_above_hull_meV_per_atom": 36, "magnetic_order": "none"}, "notes_on_the_results": {"notes": ["The layer changes its shape when it's freed, with atoms moving by up to 0.6 Å.", "Where the edges lie is less sure than the gap, since other valleys may come close.", "In HSE06, by the DFT code, at the same positions and without spin–orbit coupling, the layer's gap is 3.60 eV, direct or nearly so. The crystal's gap in HSE06 is 3.88 eV.", "In the DFT code's r²SCAN+rVV10, the layer's gap is 2.98 eV with spin–orbit coupling and 3.20 eV without.", "The lowest empty level lies so near the vacuum's that it may be a diffuse state, which spreads out from the layer's faces. Its depth, and so the gap and the affinity, can depend much on the functional.", "The remaining notes are on the crystal's structure and ground state.", "The crystal's relaxation moved far from the starting structure.", "The ground state's band edges weren't searched for again with spin–orbit coupling, so its gap with that may be too wide."]}, "run_times": {"this_property": ["r²SCAN+rVV10 single point, 15 runs: from 12 s (36 atoms, 16 k-points, cell with vacuum) to 26 s (72 atoms, 32 k-points) on 16 vCPUs, summing to 4.8 min.", "r²SCAN+rVV10 single point (36 atoms, 9 k-points, cell with vacuum): 30 s on 4 vCPUs (Intel Xeon).", "r²SCAN+rVV10 relaxation in a fixed cell, 7 runs: from 20 s (36 atoms, 16 k-points, cell with vacuum, 5 steps) to 79 s (72 atoms, 32 k-points, 9 steps) on 16 vCPUs, summing to 4.9 min.", "r²SCAN+rVV10 single point with band energies, 12 runs (36 atoms, cell with vacuum): from 17 s (12 k-points, bands at 8 k-points) to 41 s (12 k-points, bands at 48 k-points) on 16 vCPUs, summing to 5.1 min.", "HSE06 single point with band energies, 2 runs: 42 s (36 atoms, 9 k-points, bands at 2 k-points, cell with vacuum) and 59 s (72 atoms, 8 k-points, bands at 3 k-points) on 32 vCPUs (Intel Xeon).", "r²SCAN+rVV10+SOC single point with band energies, 2 runs (36 atoms, 9 k-points, cell with vacuum): 50 s (bands at 14 k-points) and 53 s (with a search for the band edges over many further k-points) on 16 vCPUs (AMD EPYC).", "Together these used 5.3 vCPU-hours."]}}